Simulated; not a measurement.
{"formula": "K2Sn5Cl12", "space_group": "C2/m", "property": "orbital make-up of the electronic states", "method": {"name": "r²SCAN+rVV10, with Löwdin's projections of the states", "program": "our DFT code", "known_error": "In our tests on 61 crystals, our DFT code and VASP agreed within 0.05 eV on a centre and 1 point on a share nine times in ten, but another choice of orbitals often changes a share by 10 to 60% of itself, and typically moves a centre by 0.1 eV, or by 0.3 for an early metal's d and 0.7 for a metal's p."}, "notes": ["Our DFT code projects the states on free atoms' orbitals, made orthogonal by Löwdin's method, and our own script averages over energy, so counts and shares are approximate.", "A shell's centre is the mean energy of the middle 80% of its filled states, over all its element's atoms, and its marks are the means around their 10% and 90% points. Its count includes its share of the bonds, so a formally empty shell has one too.", "Energies are from the valence-band top, and states are counted down to −17 eV. A shell may have gaps between its marks, so its centre is a mean and needn't be a level. Weight in a distant band can pull a mark far out, and the centre too.", "The shares of the highest filled and the lowest empty state are means over any states that are degenerate with them. Those within 0.3 eV can differ, since a flatter band nearby can outweigh that state.", "The rest of the states lies in shells that aren't named, such as most elements' outer s, or in no orbital, as between the atoms. Most metals' empty p shells aren't projected on, so their neighbours' counts and shares take in part of that weight.", "These states are calculated without spin–orbit coupling, which would split Sn 5p.", "The remaining notes are on the crystal's structure and ground state.", "The gap of a halide in r²SCAN+rVV10 is typically 25 to 35% too narrow, by our tests."], "caution": "The crystal's structure or ground state is in some doubt; see the notes after the results.", "values": {"filled_shells": {"K 3p": {"electrons_per_atom": 6.0, "centre_eV": -12.75, "lower_mark_eV": -12.8, "upper_mark_eV": -12.7}, "Sn 5s": {"electrons_per_atom": 1.9, "centre_eV": -5.28, "lower_mark_eV": -8.6, "upper_mark_eV": -1.0}, "Sn 5p": {"electrons_per_atom": 1.4, "centre_eV": null, "lower_mark_eV": null, "upper_mark_eV": -1.8}, "Cl 3p": {"electrons_per_atom": 5.5, "centre_eV": -2.96, "lower_mark_eV": -5.1, "upper_mark_eV": -1.6}}, "shares_within_0.3_eV_of_the_valence_band_top_percent": {"Cl 3p": 59, "Sn 5s": 34, "Sn 5p": 5, "the rest": 2}, "shares_within_0.3_eV_of_the_conduction_band_bottom_percent": {"Sn 5p": 75, "Cl 3p": 12, "Sn 5s": 4, "the rest": 9}, "shares_of_the_highest_filled_state_percent": {"Cl 3p": 59, "Sn 5s": 35, "Sn 5p": 4, "the rest": 2}, "shares_of_the_lowest_empty_state_percent": {"Sn 5p": 80, "Cl 3p": 7, "Sn 5s": 2, "the rest": 10}}, "structure": {"cell": {"a": 15.578, "b": 9.256, "c": 8.127, "beta": 110.54}, "sites": [["K", "4g", 0, 0.2358, 0], ["Sn", "2c", 0, 0, 0.5], ["Sn", "4i", 0.2715, 0, 0.0791], ["Sn", "4i", 0.3356, 0, 0.5943], ["Cl", "4i", 0.1006, 0, 0.8766], ["Cl", "4i", 0.4928, 0, 0.2277], ["Cl", "8j", 0.119, 0.2044, 0.4431], ["Cl", "8j", 0.2007, 0.3228, 0.1373]], "relaxed_in": "r²SCAN+rVV10", "starting_structure": "a calculated one from the Alexandria database"}, "ground_state": {"method": "r²SCAN+rVV10", "program": "our DFT code", "energy_above_hull_meV_per_atom": 69, "magnetic_order": "none"}, "notes_on_the_results": {"notes": ["Part of Sn 5p lies far down, among the s bands, which pull its lower mark down to −15.4 eV, and can pull its centre too, which comes out at −5.10 eV, so neither is given as a value.", "The highest energy at which K 3p holds most of the states is −12.66 eV, and the next band begins 4.95 eV above that.", "The remaining notes are on the crystal's structure and ground state.", "The crystal's relaxation moved far from the starting structure.", "Learned potentials relaxed some other structures of this formula and put them higher, and DFT didn't calculate them, so one may still be lower."]}, "run_times": {"this_property": ["Our DFT code, r²SCAN+rVV10 single point with density of states (19 atoms, 4×4×4 k-mesh, 392-point k-mesh for the density of states): 82 s on 16 vCPUs (Intel Xeon)."]}}